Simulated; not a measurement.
{"formula": "Ni7Pd", "space_group": "P-6m2", "property": "magnetic moments under pressure", "method": {"name": "r²SCAN, from cells of slightly less and more volume with the shape and atoms relaxed, at 0 K", "program": "dft", "known_error": "In our tests of r²SCAN on three strongly magnetic metals, the net moment's fall with pressure was within 12% of the measured one in two of them, but three times too small in YFe₂, and in 29 crystals whose d ln m/d ln V was 1 or more, another meta-GGA found no magnetic order in half, and typically differed by a factor of two in the rest."}, "notes": ["The remaining notes are on the crystal's structure and ground state.", "r²SCAN can give a metal moments that are too large, or that the real one lacks, and can choose the wrong order."], "caution": "The crystal's structure or ground state is in some doubt; see the notes after the results.", "values": {"log_moment_slope_with_log_volume": 1.16, "hydrostatic_bulk_modulus_GPa": 200}, "structure": {"cell": {"a": 4.989, "c": 4.154}, "sites": [["Ni", "1a", 0, 0, 0], ["Ni", "3j", 0.5042, 0.4958, 0], ["Ni", "3k", 0.833, 0.167, 0.5], ["Pd", "1d", "1/3", "2/3", 0.5]], "relaxed_in": "r²SCAN", "starting_structure": "a calculated one from the Alexandria database"}, "ground_state": {"method": "r²SCAN", "program": "dft", "energy_above_hull_meV_per_atom": 84, "magnetic_order": "ferromagnetic"}, "notes_on_the_results": {"notes": ["With 2% less and more volume (steps of 0.02 in ln V), and the shape and atoms relaxed, in the same magnetic order, the pressure changes by +4.22 and −3.79 GPa, which is a bulk modulus of 200 GPa. Each 1% of volume changes a by 0.33% and c by 0.35%.", "The integral of the spin density's size, which is 0.83 μB per atom, changes by −2.16% when squeezed and by +2.50% when stretched, so d ln m/d ln V is 1.16. The net moment changes by −0.113 and +0.138 μB per formula unit.", "The remaining notes are on the crystal's structure and ground state.", "Another structure of this formula, one from Alexandria in space group Fm-3m, lies 43 meV per atom below the crystal."]}, "run_times": {"this_property": ["r²SCAN relaxation in a fixed cell, 7 runs (8 atoms, 1,200 k-points, spin-polarised): from 26 s (1 step) to 51 s (3 steps) on 16 vCPUs (Intel Xeon), summing to 4.5 min."]}}